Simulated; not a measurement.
{"formula": "Mg2CoBr6", "space_group": "P-31m", "property": "effective masses", "method": {"name": "r²SCAN+U+rVV10 without spin–orbit coupling or phonons, as the bare bands' conductivity masses, averaged over each edge's carriers at 300 K", "program": "The DFT code and BoltzTraP2 26.3.1"}, "notes": ["A carrier's mass is the harmonic mean over directions.", "The distance to the next band is the least at one k-point, among the states within 0.1 eV of the edge.", "The moments are held in their order, which a real crystal may have lost at 300 K. Another order, even of nearly the same energy, can halve or double a heavy mass.", "Values are capped at 50 mₑ. A heavier mass is only rough, and the interpolation's noise can make it far too light.", "These masses can depend strongly on the U, and with the same U two codes differed by a quarter in one of our tests. Real carriers in such a crystal may hop as small polarons, which are left out.", "The remaining notes are on the crystal's structure and ground state.", "In our tests on five chlorides and bromides, the gap in r²SCAN with a U was up to 1.5 eV too narrow.", "r²SCAN+U+rVV10 can choose the wrong magnetic order, or give one to a crystal that really has none."], "caution": "Some of these results are doubtful; see the notes after them.", "structure": {"cell": {"a": 6.58, "c": 6.22}, "sites": [["Mg", "2c", "1/3", "2/3", 0], ["Co", "1a", 0, 0, 0], ["Br", "6k", 0.3276, 0, 0.238]], "relaxed_in": "r²SCAN+U+rVV10 (U = 2.3 eV on Co)", "starting_structure": "a calculated one from the Alexandria database"}, "values": {"electron_mass_mₑ": 16, "electron_masses_by_direction_mₑ": {"in the ab plane": 10, "along c": "over 50"}, "electron_density_of_states_mass_mₑ": 7.4, "effective_density_of_conduction_states_at_300_K_per_cm3": 5.1e+20, "distance_to_the_next_conduction_band_of_its_spin_eV": 0.53, "hole_mass_mₑ": 7.8, "hole_masses_by_direction_mₑ": {"in the ab plane": 6.4, "along c": 13}, "hole_density_of_states_mass_mₑ": 17, "effective_density_of_valence_states_at_300_K_per_cm3": 1.7e+21, "distance_to_the_next_valence_band_of_its_spin_eV": 0.0}, "ground_state": {"method": "r²SCAN+U+rVV10", "program": "dft", "energy_above_hull_meV_per_atom": 3, "magnetic_order": "antiferromagnetic"}, "notes_on_the_results": {"notes": ["Electrons: 10.4 mₑ in the ab plane and 2200 along c, with a harmonic mean of 15.6. Their density-of-states mass, with all bands and valleys, is 7.45 mₑ. At the edge's own wavevector, the next band of its spin lies 0.68 eV higher. Among the states within 0.1 eV of the edge, that vertical distance falls to about 0.53 eV.", "The magnetic cell is twice as large as the crystal's primitive cell. That folds the bands, so the next band can be the same one, brought from another wavevector."], "on_the_method": {"known_error": "We have no test on magnets or on bands as narrow as its electrons' and holes', whose masses depend strongly on the functional and the U, and whose real carriers often hop as small polarons."}}, "run_times": {"this_property": ["r²SCAN+U+rVV10 single point with band energies, 6 runs (18 atoms, 96 k-points, spin-polarised): from 12 s (bands at 1 k-point) to 2.2 min (bands at 320 k-points) on 16 vCPUs (Intel Xeon), summing to 6.2 min.", "BoltzTraP2, band interpolation and Boltzmann transport (18 atoms, 16 bands, 338 irreducible k-points): 9 s on 4 vCPUs (AMD EPYC).", "Together these used 1.7 vCPU-hours."]}}